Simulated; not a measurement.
{"formula": "HfAgAu4", "space_group": "C2/m", "property": "Bader charges", "method": {"name": "r²SCAN, with Bader's analysis of the density", "program": "our DFT code", "known_error": "In our tests on over 100 crystals, our DFT code's and VASP's mean charges of an element differed by 0.01 e in the median, and by about 0.3 e at most, in perchlorates, where our DFT code's match a calculation with all the electrons."}, "notes": ["Sites are numbered by element in the order of the structure's list, and are given only where an element's atoms differ by 0.05 e or more.", "A Bader charge is not an oxidation state: in a salt it's usually smaller, and in an alloy it also counts how the atoms share the space.", "Our own script averages the atoms' charges, and gives any maximum of the density on a bond between two like atoms of a non-metal or metalloid to those atoms.", "Electrons between the atoms, as in an electride, count as an atom's unless the density has a maximum there.", "The values leave out spin–orbit coupling."], "structure": {"cell": {"a": 4.992, "b": 8.681, "c": 5.026, "beta": 97.07}, "sites": [["Hf", "2a", 0, 0, 0], ["Ag", "2d", 0, 0.5, 0.5], ["Au", "4g", 0, 0.3333, 0], ["Au", "4h", 0, 0.1636, 0.5]], "relaxed_in": "r²SCAN", "starting_structure": "a calculated one from the Alexandria database"}, "values": {"mean_charges_e": {"Hf": 1.9, "Ag": 0.21, "Au": -0.53}, "charges_of_unlike_sites_e": {"Au1": -0.64, "Au2": -0.41}, "mean_basin_volumes_Å3": {"Hf": 13.0, "Ag": 15.6, "Au": 19.9}}, "ground_state": {"method": "r²SCAN", "program": "our DFT code", "energy_above_hull_meV_per_atom": 51, "magnetic_order": "none"}, "run_times": {"this_property": ["Our DFT code, r²SCAN single point with Bader charges (6 atoms, 800 k-points): 49 s on 4 vCPUs (AMD EPYC)."]}}